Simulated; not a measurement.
{"formula": "YbCu2Si2", "space_group": "I4/mmm", "property": "relaxed structure and formation energy", "method": {"name": "r²SCAN", "program": "our DFT code", "known_error": "On alloys and other crystals with few anions or none in our tests, it missed measured formation enthalpies by 0.05 eV per atom and volumes by 1.5% on average."}, "notes": ["A learned potential took the relaxation's first steps, and DFT finished it. No distortion of lower symmetry was looked for, except any that an order of spins or orbitals brings, so the crystal may be unstable against one.", "The values with spin–orbit coupling rest on a further run, with no atom moved. All the others leave it out. In our tests on six compounds, our DFT code and VASP differed by 0.01 eV per atom on average in the coupling's effect on the formation energy.", "The hull is built from a list of measured and predicted phases of these elements, in the same method. Most of those were relaxed by a learned potential and then loosely by DFT, which in a few left the potential's cell as it was.", "In our tests the cohesive energies of 22 transition metals missed by 0.4 eV per atom on average, and a compound carries its elements' errors in proportion.", "The states at the Fermi level are averaged over about 0.1 eV.", "The formation energy is relative to fcc Yb, fcc Cu and diamond Si.", "Our list of phases has no other structure of this formula, so none was compared.", "r²SCAN binds trivalent Yb too weakly, by about 0.6 eV for each Yb atom beyond its usual error, and divalent YbCl₂ by 0.4, in our tests against measurement. It also puts Yb's filled 4f levels too high, which narrows the gap of a compound of divalent Yb or closes it."], "caution": "Some of these results are doubtful; see the notes after them.", "values": {"formation_energy_eV_per_atom": -0.542, "energy_above_hull_meV_per_atom": 0, "cohesive_energy_eV_per_atom": 4.37, "band_gap_eV": 0.0, "states_at_fermi_level_per_eV_per_atom": 0.52, "unenhanced_sommerfeld_coefficient_mJ_per_K2_per_mol_of_atoms": 1.23, "density_g_per_cm3": 7.63, "volume_Å3_per_atom": 15.5, "magnetic_order": "none", "list_of_orders": [{"order": "no moments", "energy_meV_per_magnetic_atom": 0}, {"order": "spins opposed in half of the Yb–Yb pairs at 3.96 Å and half at 5.68 Å (0.2 μB on Yb)", "energy_meV_per_magnetic_atom": 1.5}, {"order": "parallel spins (0.2 μB on Yb)", "energy_meV_per_magnetic_atom": 2.4}, {"order": "spins opposed in none of the Yb–Yb pairs at 3.96 Å and all at 5.68 Å (0.3 μB on Yb)", "energy_meV_per_magnetic_atom": 3.2}], "formation_energy_with_spin_orbit_eV_per_atom": -0.555, "band_gap_with_spin_orbit_eV": 0.0, "states_at_fermi_level_with_spin_orbit_per_eV_per_atom": 0.89, "dimensions_of_bonding": 3, "is_polar": false, "nearest_neighbours_Å": {"Si–Si": 2.33, "Cu–Si": 2.37, "Yb–Si": 3.03}, "neighbours": {"Yb": "8 Si at 3.03 Å and 8 Cu at 3.17 Å", "Cu": "4 Si at 2.37 Å, 4 Cu at 2.80 Å and 4 Yb at 3.17 Å", "Si": "1 Si at 2.33 Å, 4 Cu at 2.37 Å and 4 Yb at 3.03 Å"}, "shortest_distances_of_other_pairs_Å": {"Yb–Yb": 3.96}, "lowest_mixture_of_other_formulas": [{"formula": "YbCuSi2", "space_group": "Cmcm", "share_of_atoms": 0.444, "formation_energy_eV_per_atom": -0.565, "structure_is_by_analogy": true}, {"formula": "YbCu9Si4", "space_group": "I4/mcm", "share_of_atoms": 0.311, "formation_energy_eV_per_atom": -0.252, "structure_is_by_analogy": true}, {"formula": "Yb3Cu4Si4", "space_group": "Immm", "share_of_atoms": 0.244, "formation_energy_eV_per_atom": -0.536, "structure_is_from": "the Materials Project"}], "energy_above_that_mixture_meV_per_atom": -81}, "measured": ["Measurements find no magnetic order, down to 2.0 K, by dc magnetisation measurements, on a single crystal (Tateiwa et al., arXiv:1403.0290, 2014).", "The measured valence of the f ion is 2.80, by hard x-ray photoemission, on a single crystal (Matsunami et al., arXiv:0809.4534, 2008).", "The measured Sommerfeld coefficient is 150 mJ/K² per mole of formula units, from the heat capacity, on a single crystal (Dung et al., Journal of the Physical Society of Japan, 2009).", "Measured: Sommerfeld coefficient 30 mJ/(K²·mol of atoms) (ThCr2Si2 type, heavy fermion state, low temperature).", "Measured: Sommerfeld coefficient 26.2 mJ/(K²·mol of atoms) (from C/T vs T^2 fit between 10 and 14 K, low-temperature specific heat).", "Measured: band gap 0 eV (ThCr2Si2 type, a metal, no gap)."], "structure": {"cell": {"a": 3.961, "c": 9.881}, "sites": [["Yb", "2a", 0, 0, 0], ["Cu", "4d", 0, 0.5, 0.25], ["Si", "4e", 0, 0, 0.3819]], "relaxed_in": "r²SCAN", "before_relaxation": {"source": "a calculated one from the Materials Project", "space_group": "I4/mmm", "cell": {"a": 4.037, "c": 9.803}, "sites": [["Yb", "2a", 0, 0, 0], ["Cu", "4d", 0, 0.5, 0.25], ["Si", "4e", 0, 0, 0.3808]]}}, "notes_on_the_results": {"notes": ["The relaxed crystal is itself among the listed phases, one from the Materials Project, and the Materials Project or the COD lists a sample in its space group.", "This is the lowest state found from six collinear starts. The list's distances and energies, per Yb, are from rougher runs with fewer k-points, on the structure relaxed from parallel spins.", "Spin–orbit coupling's change in the states at the Fermi level is so large that it may come from a sharp peak in the density of states, and is then unreliable."]}, "run_times": {"relaxation_and_ground_state": ["Our DFT code, r²SCAN single point, 15 runs: from 6 s (5 atoms, 400 k-points, light settings) to 4.1 min (5 atoms, 1,200 k-points, spin-polarised) on 4 vCPUs (AMD EPYC), summing to 14 min.", "Our DFT code, r²SCAN single point, 3 runs (10 atoms, spin-polarised): from 32 s (288 k-points, light settings) to 5.2 min (600 k-points) on 16 vCPUs (AMD EPYC), summing to 9.8 min.", "Our DFT code, r²SCAN relaxation (5 atoms, 512 k-points, 5 steps): 40 s on 4 vCPUs (AMD EPYC).", "Our DFT code, r²SCAN single point with band energies (5 atoms, 576 k-points, bands at 284 k-points): 16 s on 4 vCPUs (AMD EPYC).", "Our DFT code, r²SCAN single point with density of states (5 atoms, 243 k-points, 1,944-point k-mesh for the density of states): 10 s on 4 vCPUs (AMD EPYC).", "Our DFT code, r²SCAN+SOC single point with density of states (5 atoms, 243 k-points, 1,944-point k-mesh for the density of states): 25 s on 16 vCPUs (AMD EPYC).", "Together these used 3.7 vCPU-hours."]}}